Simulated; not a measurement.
{"formula": "Li2PtF6", "space_group": "P4_2/mnm", "property": "effective masses", "method": {"name": "r²SCAN without spin–orbit coupling or phonons, as the bare bands' conductivity masses, averaged over each edge's carriers at 300 K", "program": "The DFT code and BoltzTraP2 26.3.1"}, "notes": ["A carrier's mass is the harmonic mean over directions.", "The distance to the next band is the least at one k-point, among the states within 0.1 eV of the edge.", "Spin–orbit coupling on its heavy atoms can change the masses markedly.", "Values are capped at 50 mₑ. A heavier mass is only rough, and the interpolation's noise can make it far too light.", "The remaining notes are on the crystal's structure and ground state.", "In our tests on compounds of Rh, Ir, Pd, Pt or Au with oxygen or a halogen, the gap in r²SCAN was typically 30 to 50% narrower than HSE06's, which may itself be too wide.", "With spin–orbit coupling a gap in r²SCAN is usually too narrow, so it needn't be nearer the real one than the gap without."], "caution": "Some of these results are doubtful; see the notes after them.", "structure": {"cell": {"a": 4.624, "c": 9.117}, "sites": [["Li", "4e", 0, 0, 0.3366], ["Pt", "2a", 0, 0, 0], ["F", "4f", 0.2973, 0.2973, 0], ["F", "8j", 0.3063, 0.3063, 0.3379]], "relaxed_in": "r²SCAN", "starting_structure": "a calculated one from the Materials Project"}, "values": {"electron_mass_mₑ": 2.5, "electron_masses_by_direction_mₑ": {"in the ab plane": 1.7, "along c": "over 50"}, "electron_density_of_states_mass_mₑ": 13, "effective_density_of_conduction_states_at_300_K_per_cm3": 1.2e+21, "conduction_bottom_at": "M", "distance_to_the_next_conduction_band_eV": 0.0, "hole_mass_mₑ": 10, "hole_masses_by_direction_mₑ": {"in the ab plane": 7.3, "along c": "over 50"}, "hole_density_of_states_mass_mₑ": 17, "effective_density_of_valence_states_at_300_K_per_cm3": 1.7e+21, "valence_top_at": "Z", "distance_to_the_next_valence_band_eV": 0.0}, "ground_state": {"method": "r²SCAN", "program": "dft", "energy_above_hull_meV_per_atom": 0, "magnetic_order": "none"}, "notes_on_the_results": {"notes": ["Electrons, whose edge lies at M: 1.67 mₑ in the ab plane and over 200 along c, with a harmonic mean of 2.50. Their density-of-states mass, with all bands and valleys, is 13.5 mₑ. Two bands meet at the edge.", "Holes, whose edge lies at Z: 7.26 mₑ in the ab plane and 61 along c, with a harmonic mean of 10.3. Their density-of-states mass, with all bands and valleys, is 16.7 mₑ. Two bands meet at the edge.", "With spin–orbit coupling the valence top is at Γ, so the holes' masses may differ from these.", "The remaining notes are on the crystal's structure and ground state.", "The crystal's relaxation began in space group P2_1/c with 18 atoms in the primitive cell, and ended within 0.03 Å of the higher symmetry of space group P4_2/mnm."], "on_the_method": {"known_error": "We have no test on bands as narrow as its holes', whose masses depend strongly on the functional, and whose real carriers often hop as small polarons."}}, "run_times": {"this_property": ["r²SCAN single point with band energies, 6 runs (18 atoms, 48 k-points): from 9 s (bands at 162 k-points) to 23 s (bands at 320 k-points) on 16 vCPUs (AMD EPYC), summing to 90 s.", "r²SCAN single point with band energies (18 atoms, 48 k-points, bands at 2 k-points): 11 s on 4 vCPUs (AMD EPYC).", "BoltzTraP2, band interpolation and Boltzmann transport (18 atoms, 10 bands, 723 irreducible k-points): 29 s on 4 vCPUs (AMD EPYC).", "Together these used 27 vCPU-minutes."]}}